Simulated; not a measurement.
{"formula": "Ag3NpI2Br6", "space_group": "C2/m", "property": "magnetic ground state among collinear orders", "method": {"name": "r²SCAN+rVV10", "program": "dft", "known_error": "On compounds of Ce, Yb and the actinides in our tests, it told rightly whether a magnet has a net moment or is an antiferromagnet in 29 of 41, and gave moments to 30 of 43 that have no magnetic order."}, "notes": ["The moments are spins alone, and a site's is that within a sphere whose radius is about 0.4 of its atom's shortest bond.", "A label such as Ag2 counts that element's sites, in the structure's order.", "The values with spin–orbit coupling rest on a further run, with no atom moved and the spins started along c. All the others leave it out. A small change in an actinide's spin doesn't show that the coupling matters little.", "A partly filled 5f shell has several states in r²SCAN, and a calculation can end in one that is up to 0.1 eV per atom above the lowest, with another gap and another ranking of the magnetic orders.", "The moments on neptunium are the spins alone, without the orbital moment, which opposes the spin and is usually as large or larger. The real moments on neptunium, and their order, may be quite different, or they may vanish.", "Without a U, r²SCAN+rVV10 can turn an insulating oxide or halide with moments into a metal.", "r²SCAN+rVV10 can give a metal moments that are too large, or that the real one lacks, and can choose the wrong order."], "caution": "Some of these results are doubtful; see the notes after them.", "values": {"magnetic_order": "antiferromagnetic", "kind_of_order_is_decided_in_this_method": false, "net_moment_μB_per_formula_unit": 0.0, "site_moments_μB": {"Ag2": [0.07, -0.07], "Np": [3.0, -3.0], "I": [0.07, -0.07], "Br1": [0.05, -0.05], "Br2": [0.05, -0.05]}, "with_spin_orbit": {"sizes_of_spin_moments_μB": {"Np": 2.83}}, "without_it_on_the_same_k_points": {"sizes_of_spin_moments_μB": {"Np": 2.99}}, "list_of_orders": [{"order": "the ground state's order (spins opposed in all of the Np–Np pairs at 6.42 Å, none at 8.08 Å and none at 8.15 Å)", "energy_meV_per_magnetic_atom": -158}, {"order": "spins opposed in none of the Np–Np pairs at 6.42 Å, all at 8.08 Å and half at 8.15 Å", "energy_meV_per_magnetic_atom": -153}, {"order": "spins opposed in all of the Np–Np pairs at 6.42 Å, all at 8.08 Å and half at 8.15 Å", "energy_meV_per_magnetic_atom": -151}, {"order": "parallel spins with another filling of the orbitals", "energy_meV_per_magnetic_atom": -151}, {"order": "parallel spins", "energy_meV_per_magnetic_atom": 0}]}, "structure": {"cell": {"a": 14.08, "b": 8.085, "c": 6.449, "beta": 93.25}, "sites": [["Ag", "2a", 0, 0, 0], ["Ag", "4f", 0.25, 0.25, 0.5], ["Np", "2d", 0, 0.5, 0.5], ["I", "4i", 0.1736, 0, 0.2345], ["Br", "4i", 0.3481, 0, 0.7553], ["Br", "8j", 0.084, 0.2529, 0.7471]], "relaxed_in": "r²SCAN+rVV10", "starting_structure": "a calculated one from the Alexandria database"}, "ground_state": {"method": "r²SCAN+rVV10", "program": "dft", "energy_above_hull_meV_per_atom": 26}, "notes_on_the_results": {"notes": ["By their coarse meshes of k-points, the list's energies can be several meV off.", "The magnetic order is undecided, since the orders that were compared may have ended in different structures or states. The values are for the one that ends lowest. Spins are opposed in all of the Np–Np pairs at 6.45 Å and in none at 8.09 Å. The spins form alternating (001) layers, 6.4 Å apart. With its spins parallel, the net moment is 2.45 μB per formula unit, which counts the spin outside the spheres too.", "This is the lowest state found from 17 collinear starts. The list's distances and energies, per Np, are from rougher runs with fewer k-points, on the structure relaxed from parallel spins. With the two compared states relaxed and with the full k-points, this state lies 161 meV per Np below the state that is the list's zero. The list leaves out further states, from −146 up.", "The spins lie far apart for so large a coupling. So the final difference probably comes from a distortion or a state that only one of the orders reached.", "The ground state's Fermi level lies about 0.2 eV below a gap of about 0.6 eV, with 2 holes between them for every 24 atoms. r²SCAN puts the filled 5f levels of neptunium too high and the empty ones too low, which can close a gap."]}}